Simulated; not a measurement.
{"formula": "NaLiS", "space_group": "Pnma", "property": "effective masses", "method": {"name": "r²SCAN without spin–orbit coupling or phonons, as the bare bands' conductivity masses, averaged over each edge's carriers at 300 K", "program": "The DFT code and BoltzTraP2 26.3.1", "known_error": "In our tests against HSE06 with spin–orbit coupling, r²SCAN's mean masses were 8% off for the electrons of 12 semiconductors and 13% off for the holes of nine, which were mostly too light."}, "notes": ["A carrier's mass is the harmonic mean over directions.", "The distance to the next band is the least at one k-point, among the states within 0.1 eV of the edge.", "The remaining notes are on the crystal's structure and ground state.", "The gap in r²SCAN is typically 20 to 30% too narrow, by our tests."], "values": {"electron_mass_mₑ": 0.35, "electron_masses_by_direction_mₑ": {"along c": 0.33, "along a": 0.35, "along b": 0.36}, "electron_density_of_states_mass_mₑ": 0.34, "effective_density_of_conduction_states_at_300_K_per_cm3": 4.9e+18, "conduction_bottom_at": "Γ", "distance_to_the_next_conduction_band_eV": 1.27, "hole_mass_mₑ": 1.5, "hole_masses_by_direction_mₑ": {"along a": 0.83, "along c": 2.2, "along b": 3.5}, "hole_density_of_states_mass_mₑ": 2.3, "effective_density_of_valence_states_at_300_K_per_cm3": 8.5e+19, "valence_top_at": "Γ", "distance_to_the_next_valence_band_eV": 0.0}, "structure": {"cell": {"a": 6.839, "b": 4.054, "c": 7.361}, "sites": [["Na", "4c", 0.014, 0.25, 0.1831], ["Li", "4c", 0.143, 0.25, 0.5719], ["S", "4c", 0.2799, 0.25, 0.8937]], "relaxed_in": "r²SCAN", "starting_structure": "a calculated one from the Open Quantum Materials Database"}, "ground_state": {"method": "r²SCAN", "program": "dft", "energy_above_hull_meV_per_atom": 0, "magnetic_order": "none"}, "run_times": {"this_property": ["r²SCAN single point with band energies, 2 runs (12 atoms, 54 k-points): 12 s (bands at 60 k-points) and 12 s (bands at 61 k-points) on 4 vCPUs (Intel Xeon).", "r²SCAN single point with band energies, 4 runs (12 atoms, 54 k-points): from 6 s (bands at 320 k-points) to 11 s (bands at 259 k-points) on 16 vCPUs (Intel Xeon), summing to 36 s.", "BoltzTraP2, band interpolation and Boltzmann transport (12 atoms, 7 bands, 555 irreducible k-points): 22 s on 4 vCPUs (AMD EPYC).", "Together these used 13 vCPU-minutes."]}}